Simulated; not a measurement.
{"material": "amorphous SiO₂/largely crystalline HfO₂ with an oxide layer of 75% Na and 25% Dy", "family": "dipole layers between amorphous silica and largely crystalline hafnia", "design": {"dopant": "Na", "codopant": "Dy", "share": 25}, "added_cations_1e14_per_cm2": {"Dy": 1.81, "Na": 5.44}, "method": "Learned potentials made this structure. NEP89 quenched the two films, and PET-MAD relaxed them, and then, with every mass set to 25 u, melted the middle of the stack at 5000 K, held it at 3200 K for 4.5 ps, cooled it to 1400 K in 9 ps and then to 100 K, and relaxed it. r²SCAN in our DFT code at 500 eV (PAW, Γ point, dipole correction) then relaxed it for up to 12 steps, towards 0.12 eV/Å. Atoms tagged 0 stayed where the potentials put them, and those tagged 2 moved as one body. The undoped stacks' and crystalline oxides' values were calculated beforehand in our DFT code, with the same PAW files. A threshold shift is the vacuum step of a blank, which is the same stack with a layer of HfO₂, less this stack's. The learned potential is poor for open 4f shells, so it melted Y in place of Dy, and only the DFT relaxation tells the two apart. There Dy is trivalent, with its 4f electrons held in the core, so their levels are left out of the gap.", "check_against_measurements": "This method missed its check: for six elements, differences between mean shifts were 0.32 V off, where 0.25 was allowed and predicting no change gives 0.44. That supports a large change's direction, and not its size. The other quantities are unchecked. Measured with Dy alone, in other stacks: about −0.25 V from a 1 nm cap, of which an unknown share reached the interface (Van Elshocht et al., Journal of Vacuum Science and Technology B 27, 209, 2009). No measured shift was compared for Na.", "limits": "There is no silicon channel, gate metal or fixed charge, and the layer was put at the interface by hand. The potentials have no explicit long-range electrostatics. PET-MAD's energies favour large dipoles more than r²SCAN's do, so it probably exaggerates differences between layers. The slab's free faces can set its gap. The melt's height is fixed by an assumed volume for each oxide, which the added thickness mostly repeats.", "note": "This is one small glass. Its step scatters from glass to glass by 0.6 to 1.2 V, depending on the layer, so only the mean of many is a prediction. A state's shares are as our DFT code divides it among the atoms, and another division would give other shares.", "caution": "Some of these results are doubtful; see the notes after them.", "zero_of_the_shifts": "The blank only adds HfO₂ to HfO₂, which should shift nothing, yet its vacuum step lies 0.26 ± 0.05 V from that of the stack with no layer, for an unknown cause. So the zero of these shifts is unsure by about that much, and those from the blank were mostly more negative than the measured ones.", "threshold_shift_of_all_cells_V": {"mean": -1.34, "standard_error": 0.082, "cells": 127, "mean_from_the_stack_with_no_layer": -1.087}, "r2SCAN": {"vacuum_step_hafnia_less_silica_eV": -1.179, "slab_gap_eV": 3.837, "highest_filled_state_shares": {"Si": 0.04, "O": 0.94, "Hf": 0.0, "Na": 0.02, "Dy": 0.0}, "lowest_empty_state_shares": {"Si": 0.0, "O": 0.44, "Hf": 0.53, "Na": 0.0, "Dy": 0.02}, "threshold_shift_V": -0.605, "largest_force_left_eV_per_angstrom": 0.071, "dopants": {"Dy": {"effective_coordination_number": 5.96, "oxygen_bond_angstrom": 2.325, "share_of_its_oxygens_on_Si": 0.25, "share_of_its_oxygens_on_Hf": 0.83}, "Na": {"effective_coordination_number": 3.69, "oxygen_bond_angstrom": 2.405, "share_of_its_oxygens_on_Si": 0.76, "share_of_its_oxygens_on_Hf": 0.43}}, "Si_O_Si_bridges": 42, "oxygens_on_one_Si": 12, "O_O_bonds": 0}, "structure_from_the_learned_potentials": {"cell_angstrom": [10.5, 10.5, 29.0], "elements": "Si Si Si O O Si O Si O O O O O Si O Si O Si O O O Si O O Si O O O O O Si Si Si O Si Si O Si O O O O Si O Si O O O O O Si Si O O O Si Si O O O Si O O Si O O O O O O O O O O Hf O Hf Hf Hf O O Hf O O O O O O Hf Hf O Hf Hf O O Hf Hf O O Hf Hf Hf O O O Hf O Hf O Hf Hf O O O O O Hf O O Hf O O O O O O O O O O Hf O O O O O Hf O O Hf O O O Hf Na Dy O O Na Na Na Na O O Na Dy O O", "tags": "01111111100001010101110111110010001100111110011111000000000100001001011121112222112112211221212212122121211122121112112211112121121122212122222111111111111111", "positions_angstrom": [[6.223, 4.49, 6.841], [5.673, 4.479, 9.787], [8.119, 2.868, 10.844], [2.92, 3.272, 15.909], [0.04, 9.27, 15.146], [2.564, 5.403, 10.185], [1.246, 4.645, 9.592], [9.266, 8.354, 14.681], [8.477, 1.183, 14.677], [4.187, 0.811, 6.19], [7.568, 8.087, 6.292], [6.368, 3.982, 8.369], [7.666, 4.291, 6.093], [2.955, 5.17, 13.292], [9.73, 7.758, 7.773], [5.243, 0.831, 14.131], [4.166, 2.169, 8.384], [7.735, 2.417, 13.942], [9.373, 4.705, 8.027], [6.951, 10.33, 11.112], [5.22, 10.053, 13.092], [5.424, 9.954, 11.492], [4.89, 8.663, 6.645], [9.335, 8.396, 13.061], [9.145, 7.231, 11.844], [5.275, 8.384, 11.068], [6.095, 5.917, 10.402], [8.424, 2.636, 12.45], [3.679, 10.112, 8.484], [10.27, 10.38, 7.501], [7.491, 0.164, 9.61], [9.988, 9.17, 8.515], [6.169, 7.696, 7.101], [6.127, 0.39, 8.666], [6.424, 7.486, 10.284], [2.65, 2.479, 14.494], [9.416, 6.224, 5.744], [9.2, 7.764, 6.238], [9.459, 3.671, 10.357], [3.712, 1.287, 14.257], [1.795, 5.827, 14.254], [10.461, 7.377, 10.882], [1.418, 8.112, 10.432], [8.571, 9.499, 9.192], [10.389, 3.931, 9.04], [7.816, 7.725, 11.02], [8.225, 1.587, 9.851], [6.584, 3.499, 10.797], [2.417, 6.951, 9.729], [2.366, 5.43, 11.781], [9.216, 4.729, 6.397], [3.746, 9.859, 6.864], [6.428, 7.874, 8.724], [5.076, 3.48, 6.235], [2.205, 9.547, 6.323], [0.645, 10.102, 6.168], [0.906, 2.618, 6.498], [0.977, 9.071, 9.135], [0.717, 1.18, 5.696], [4.02, 4.624, 9.8], [3.995, 2.358, 6.764], [5.842, 6.102, 6.803], [2.51, 2.918, 6.372], [4.596, 0.791, 9.147], [4.5, 0.592, 10.751], [0.59, 2.769, 8.118], [10.373, 3.712, 5.821], [2.045, 8.85, 11.666], [10.183, 8.895, 5.472], [8.856, 5.823, 12.478], [6.158, 2.08, 13.588], [2.235, 8.084, 16.002], [9.764, 4.492, 21.705], [5.847, 0.39, 15.522], [8.561, 3.874, 16.894], [5.241, 7.599, 16.02], [1.015, 0.358, 21.998], [6.264, 8.266, 23.095], [2.76, 3.019, 23.098], [6.264, 9.74, 21.706], [7.789, 3.7, 14.936], [9.737, 1.069, 19.181], [6.263, 1.767, 21.513], [1.024, 0.468, 19.818], [5.514, 7.428, 18.66], [4.512, 1.723, 23.47], [1.014, 1.728, 23.471], [4.767, 0.116, 19.902], [6.206, 1.549, 19.023], [9.764, 3.021, 23.098], [2.765, 9.742, 21.712], [9.709, 6.798, 19.278], [6.261, 3.018, 23.097], [9.887, 2.701, 18.076], [1.014, 6.976, 23.471], [9.767, 8.27, 23.1], [1.005, 9.423, 16.967], [2.764, 1.77, 21.512], [8.128, 8.11, 18.862], [4.514, 0.356, 21.997], [4.511, 5.604, 21.991], [6.468, 8.935, 19.551], [6.267, 7.016, 21.508], [4.445, 5.159, 19.878], [8.01, 1.723, 23.469], [1.156, 2.685, 16.75], [6.486, 10.075, 17.94], [2.58, 4.808, 19.26], [8.015, 6.973, 23.464], [1.013, 5.609, 21.995], [6.342, 5.15, 19.229], [1.01, 4.17, 23.524], [9.334, 5.636, 17.708], [4.473, 1.985, 18.201], [6.912, 3.339, 19.362], [4.512, 4.164, 23.519], [3.787, 7.717, 17.293], [0.899, 5.651, 19.861], [9.77, 1.772, 21.514], [2.764, 8.268, 23.098], [1.689, 0.814, 17.273], [2.093, 3.039, 18.61], [9.55, 10.456, 17.516], [7.915, 0.4, 19.891], [8.012, 4.165, 23.52], [8.046, 5.748, 19.965], [9.766, 9.742, 21.711], [10.411, 4.083, 15.984], [6.779, 5.094, 17.252], [6.263, 4.49, 21.706], [2.978, 0.831, 18.939], [2.776, 5.95, 17.654], [4.515, 6.971, 23.464], [2.762, 7.019, 21.511], [9.774, 7.022, 21.512], [9.307, 6.899, 15.369], [8.012, 5.604, 21.993], [0.356, 7.862, 17.988], [2.761, 4.492, 21.709], [8.014, 0.354, 21.998], [4.516, 9.413, 23.522], [8.012, 9.414, 23.523], [1.016, 9.418, 23.528], [7.684, 0.262, 16.352], [4.79, 7.8, 13.804], [0.759, 6.171, 16.167], [2.726, 3.521, 13.286], [4.453, 5.626, 13.495], [10.397, 0.485, 13.51], [5.198, 3.339, 16.279], [6.658, 5.148, 12.877], [0.091, 4.54, 12.799], [3.003, 9.408, 18.145], [7.9, 8.941, 15.369], [1.634, 8.115, 13.63], [7.246, 7.262, 16.778], [1.176, 1.873, 14.772], [7.403, 2.059, 17.271]]}, "structure_after_r2SCAN": {"cell_angstrom": [10.5, 10.5, 29.0], "elements": "Si Si Si O O Si O Si O O O O O Si O Si O Si O O O Si O O Si O O O O O Si Si Si O Si Si O Si O O O O Si O Si O O O O O Si Si O O O Si Si O O O Si O O Si O O O O O O O O O O Hf O Hf Hf Hf O O Hf O O O O O O Hf Hf O Hf Hf O O Hf Hf O O Hf Hf Hf O O O Hf O Hf O Hf Hf O O O O O Hf O O Hf O O O O O O O O O O Hf O O O O O Hf O O Hf O O O Hf Na Dy O O Na Na Na Na O O Na Dy O O", "tags": "01111111100001010101110111110010001100111110011111000000000100001001011121112222112112211221212212122121211122121112112211112121121122212122222111111111111111", "positions_angstrom": [[6.223, 4.49, 6.841], [5.69, 4.442, 9.791], [8.158, 2.82, 10.837], [2.95, 3.065, 15.892], [0.332, 8.821, 15.051], [2.57, 5.343, 10.167], [1.25, 4.695, 9.483], [9.558, 7.915, 14.592], [8.698, 0.828, 14.588], [4.187, 0.811, 6.19], [7.568, 8.087, 6.292], [6.368, 3.982, 8.369], [7.666, 4.291, 6.093], [3.065, 4.848, 13.188], [9.73, 7.758, 7.773], [5.451, 0.522, 14.154], [4.166, 2.169, 8.384], [7.939, 2.076, 13.896], [9.373, 4.705, 8.027], [6.926, 10.283, 11.091], [5.168, 9.86, 13.034], [5.4, 9.878, 11.441], [4.89, 8.663, 6.645], [9.494, 8.08, 12.989], [9.14, 7.042, 11.73], [5.248, 8.319, 11.004], [6.121, 5.874, 10.381], [8.516, 2.5, 12.408], [3.679, 10.112, 8.484], [10.27, 10.38, 7.501], [7.483, 0.148, 9.604], [9.988, 9.17, 8.515], [6.169, 7.696, 7.101], [6.127, 0.39, 8.666], [6.428, 7.439, 10.265], [2.859, 2.231, 14.473], [9.416, 6.224, 5.744], [9.2, 7.764, 6.238], [9.496, 3.617, 10.35], [4.032, 1.126, 14.547], [1.87, 5.34, 14.182], [10.408, 7.225, 10.708], [1.339, 8.056, 10.43], [8.571, 9.499, 9.192], [10.389, 3.931, 9.04], [7.807, 7.693, 11.026], [8.224, 1.561, 9.824], [6.618, 3.46, 10.8], [2.455, 6.938, 9.867], [2.342, 5.121, 11.74], [9.216, 4.729, 6.397], [3.746, 9.859, 6.864], [6.428, 7.874, 8.724], [5.076, 3.48, 6.235], [2.205, 9.547, 6.323], [0.645, 10.102, 6.168], [0.906, 2.618, 6.498], [0.977, 9.071, 9.135], [0.717, 1.18, 5.696], [4.039, 4.604, 9.767], [3.995, 2.358, 6.764], [5.842, 6.102, 6.803], [2.51, 2.918, 6.372], [4.596, 0.791, 9.147], [4.482, 0.551, 10.746], [0.59, 2.769, 8.118], [10.373, 3.712, 5.821], [1.795, 8.811, 11.74], [10.183, 8.895, 5.472], [8.787, 5.613, 12.287], [6.368, 1.728, 13.56], [2.46, 7.522, 15.913], [9.986, 3.809, 21.599], [6.147, -0.135, 15.403], [8.75, 3.372, 16.853], [5.526, 7.078, 15.938], [1.237, -0.326, 21.892], [6.486, 7.582, 22.989], [2.982, 2.336, 22.992], [6.486, 9.056, 21.6], [7.968, 3.324, 14.93], [9.95, 0.497, 19.106], [6.486, 1.084, 21.407], [1.227, -0.168, 19.695], [5.704, 6.878, 18.58], [4.734, 1.039, 23.364], [1.236, 1.044, 23.364], [5.005, -0.505, 19.782], [6.406, 0.993, 18.911], [9.986, 2.338, 22.992], [2.987, 9.059, 21.606], [9.934, 6.207, 19.202], [6.483, 2.334, 22.991], [10.103, 2.159, 18.042], [1.236, 6.292, 23.365], [9.989, 7.587, 22.993], [1.25, 8.862, 16.904], [2.986, 1.086, 21.406], [8.319, 7.472, 18.825], [4.736, -0.328, 21.891], [4.734, 4.921, 21.885], [6.666, 8.417, 19.413], [6.489, 6.332, 21.402], [4.642, 4.611, 19.794], [8.232, 1.039, 23.363], [1.315, 2.129, 16.681], [6.776, 9.479, 17.775], [2.804, 4.238, 19.163], [8.237, 6.289, 23.358], [1.235, 4.926, 21.889], [6.535, 4.757, 19.141], [1.232, 3.486, 23.418], [9.549, 5.158, 17.564], [4.678, 1.315, 18.021], [6.779, 2.854, 19.194], [4.734, 3.48, 23.413], [4.026, 7.156, 17.168], [1.097, 5.016, 19.753], [9.992, 1.088, 21.408], [2.987, 7.585, 22.991], [1.944, 0.266, 17.129], [2.328, 2.459, 18.525], [9.799, 9.92, 17.421], [8.122, -0.198, 19.784], [8.234, 3.482, 23.414], [8.342, 5.015, 19.855], [9.988, 9.059, 21.605], [10.56, 3.53, 15.921], [7.009, 4.638, 17.196], [6.485, 3.806, 21.599], [3.189, 0.24, 18.819], [3.013, 5.416, 17.59], [4.737, 6.287, 23.358], [2.985, 6.336, 21.405], [9.997, 6.338, 21.406], [9.632, 6.433, 15.219], [8.235, 4.921, 21.887], [0.575, 7.308, 17.929], [2.983, 3.808, 21.603], [8.236, -0.329, 21.892], [4.738, 8.729, 23.416], [8.234, 8.731, 23.417], [1.238, 8.734, 23.422], [7.977, -0.216, 16.216], [5.231, 7.58, 13.777], [0.99, 5.602, 16.147], [3.102, 3.188, 13.214], [4.494, 5.516, 13.326], [11.096, -0.211, 13.137], [5.238, 2.873, 16.372], [6.674, 4.834, 12.856], [-0.026, 4.358, 12.961], [3.218, 8.826, 18.044], [8.182, 8.45, 15.304], [2.007, 7.612, 13.579], [7.549, 6.773, 16.693], [1.442, 1.481, 14.64], [7.664, 1.521, 17.25]]}, "notes_on_the_results": {"known_limit": "Where our DFT code holds a lanthanide's 4f shell in the core, it uses pslibrary's PAW files with an added f projector. That projector was set by agreement with VASP, so a repeat in VASP isn't wholly independent. "}, "run_times": ["melt and quench of 2 cells with the learned potential PET-MAD, 64 runs (158 atoms): 2,603 to 5,170 s each on 4 vCPUs (AMD EPYC, Intel Xeon).", "r²SCAN relaxation in our DFT code, 127 runs (158 atoms): 119 to 779 s each on 16 vCPUs (AMD EPYC, Intel Xeon).", "HSE06 single point in our DFT code, 4 runs (158 atoms): 431 to 1,361 s each on 16 vCPUs (AMD EPYC, Intel Xeon)."]}